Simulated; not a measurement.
{"formula": "CaPdP2O7", "space_group": "Imma", "property": "point defect", "of": {"defect": "interstitial H"}, "method": {"name": "r²SCAN supercell at one k-point, searched from several starting structures in PBEsol, corrected for its size, and set against HSE06's band edges", "program": "VASP 6.6.1, with our DFT code for the band edges and the permittivity, and pydefect 0.10.1 for the correction"}, "notes": ["Charges from +1 to −1 were calculated, in a supercell of 110 atoms whose images lie 11.5 Å apart. There, at one mean-value k-point, away from Γ, VASP relaxed twelve defect structures with PBEsol, and then, with r²SCAN, the best at each charge that the defect held. A relaxation stops, often at its first step in the second functional, once it is predicted to gain under 4 meV more in the first or 8 meV in the second, and that gain is counted. One that runs out of steps may have up to 50 meV left. The size correction (after Kumagai and Oba) uses a static permittivity of 6.6 to 15.7 by axis.", "Only its likeliest places were calculated, so a lower one may have been missed. Only the nearest neighbours are listed, so longer bonds may be left out."], "caution": "Some of these results are doubtful; see the notes after them.", "structure": {"cell": {"a": 5.873, "b": 12.963, "c": 7.26}, "sites": [["Ca", "4a", 0, 0, 0], ["Pd", "4c", 0.25, 0.25, 0.25], ["P", "8h", 0, 0.1398, 0.5616], ["O", "4e", 0, 0.25, 0.6632], ["O", "8h", 0, 0.0574, 0.7031], ["O", "16j", 0.2192, 0.1374, 0.4434]], "relaxed_in": "r²SCAN", "starting_structure": "a calculated one from the Materials Cloud three-dimensional crystals database, as copied in the data set Massive Atomic Diversity"}, "values": {"stable_charges": null, "transition_levels": null, "formation_energy_with_fermi_level_at_valence_band_top_eV": null, "formation_energy_with_fermi_level_in_mid_gap_eV": null}, "ground_state": {"method": "r²SCAN", "program": "our DFT code", "energy_above_hull_meV_per_atom": 0, "magnetic_order": "none"}, "notes_on_the_results": {"notes": ["The band edges are HSE06's, by our DFT code, 2.4 eV apart. Aligned by the mean electrostatic potential, HSE06's valence-band top lies 0.99 eV below r²SCAN's, and its conduction-band bottom 0.66 eV above r²SCAN's, whose gap is 0.72 eV with the supercell's settings. Unless it is said below, a deep level stays put while those edges move, so its depth changes by that edge's shift.", "The defect's levels aren't settled, since at a charge of +1 a run didn't finish or didn't settle.", "The study goes on without counting those runs of the defect, so none of the numbers below is settled. As the Fermi level rises through the gap, the defect's charge goes from +1 to 0, then −1. (+1/0) lies 1.42 eV above the valence-band top and 0.95 eV below the conduction-band bottom. (0/−1) lies 1.83 eV above the valence-band top and 0.54 eV below the conduction-band bottom. A missing state could only deepen the acceptor level.", "At a charge of +1, it has 1 O at 1.04 Å. At a charge of 0, with one unpaired electron and 74% of the atoms' spin on two Pd, it has 2 Pd at 1.61 Å. At a charge of −1, it has 2 Pd at 1.60 Å.", "Formation energy, not settled: 1.59 eV with the Fermi level in mid-gap (0.40 eV at the valence-band top and 1.29 eV at the conduction-band bottom), under the conditions of growth that favour the defect most, with a chemical potential, counted from the element at 0 K, of −1.07 eV for H, in equilibrium with elemental Pd and solid CaH₂P₂O₇ from the Materials Project. Steam and other gaseous compounds are counted only as solids at 0 K, so in a crystal that hydrogen reduces easily the true energy is higher. From H₂ gas at 1000 K and 1 bar, whatever else that would form, H⁺ costs 0.05 eV with the Fermi level at the valence-band top.", "At a charge of 0 the defect can capture a hole from the valence-band top, which frees 1.42 eV. Its luminescence isn't settled, since its levels aren't, so these numbers are only for information. The atoms then rearrange, by 6.8 amu^½ Å in mass-weighted distance, and give 1.12 eV to phonons, so the emission peaks at 0.30 eV. Of that relaxation, 0.22 eV is the correction for the cell's size, mostly for the ions' polarisation beyond it. The motion and its forces are only those within the cell. An atom moves by 1.5 Å or more, so that distance is too long if a like site lies nearer. By the forces that set off that motion, the phonons' mean energy is 31 meV, and so the Huang–Rhys factor is 36. That makes the band 0.44 eV wide at half its height in the cold, and 0.60 eV at 300 K. The two states' parabolas cross 0.02 eV up, which is the classical barrier to capture without light. Any error in HSE06's gap passes into these energies.", "At a charge of +1 at least one starting structure didn't settle, or rearranged the whole cell, and is left out.", "The remaining notes are on the crystal's structure and ground state.", "In our tests on compounds of Rh, Ir, Pd, Pt or Au with oxygen or a halogen, so narrow a gap in r²SCAN was typically 45 to 65% narrower than HSE06's, which may itself be too wide."], "on_the_method": {"known_error": "This sort of defect wasn't checked systematically, but donors' levels deeper than 0.1 eV were 0.4 eV from measured ones on average, and anion vacancies' 0.6 eV; formation energies were 0.5 eV off for Schottky and Frenkel pairs, nearly all in halides, and a like calculation of neutral oxygen vacancies was 0.8 eV off."}}, "run_times": {"this_property": ["Our DFT code, r²SCAN single point (22 atoms, 32 k-points): 9 s on 4 vCPUs (AMD EPYC).", "Our DFT code, HSE06 single point with band energies (22 atoms, 75 k-points, bands at 2 k-points): 2.6 min on 16 vCPUs (AMD EPYC).", "Our DFT code, r²SCAN single point with band energies (22 atoms, 75 k-points, bands at 4 k-points): 14 s on 4 vCPUs (AMD EPYC).", "Our DFT code, r²SCAN DFPT Γ-point phonons, permittivity and Born charges with their ground state (22 atoms, 135 k-points, further k-points of its own for the field's response): 3.1 min on 16 vCPUs (AMD EPYC).", "pydefect, finite-size charge corrections, 13 runs: 2 to 3 s each on 4 vCPUs, summing to 30 s.", "Its runs, timed or not, include those on the perfect crystal, and any on an element, but not those behind its hull of competing phases."]}}